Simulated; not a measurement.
{"formula": "Na5SnP3", "space_group": "P2_1/c", "property": "phonon spectrum", "method": {"name": "harmonic phonons by finite displacements in r²SCAN", "program": "The DFT code for the forces and phonopy 4.13 for the interpolation, with our own scripts for the force constants and sums", "known_error": "In our tests of r²SCAN on insulators without moments, the highest optical frequency at Γ, without any longitudinal shift, was typically 1.3% from the measured one (91 crystals) and the entropy at 298 K 1.2% (62), with nine in ten within about 6 and 4%, but one soft polar mode was 30% too low."}, "notes": ["The force constants are from frozen waves at 8 distinct wavevectors, on a superlattice that is at least 14 Å across.", "The LO–TO splitting is from Born charges and ε∞ found by perturbation theory with r²SCAN.", "The optical frequencies at Γ are without the shift of the longitudinal modes.", "The sums over the modes are given whether or not the crystal survives to each temperature, and leave out anharmonicity and thermal expansion.", "An instability between the calculated wavevectors could be missed, as could a weak one to a uniform strain.", "The Debye temperature is that of a Debye spectrum with the same mean frequency, and can lie far from the usual one, which rests on the sound waves.", "The dispersion's lines are in the reciprocal axes of the conventional cell, and run from Γ up to the wave that doubles the primitive cell. A point with * is interpolated, which is least sure for the lowest branches, and can make a real mode imaginary. At ζ = 0 the longitudinal modes have their shift for that direction. Only the lowest and the highest modes are listed, and … stands for the rest.", "Wavevectors q are in the reciprocal axes of the conventional cell.", "The values leave out spin–orbit coupling.", "The remaining notes are on the crystal's structure and ground state.", "The gap in r²SCAN is typically 20 to 30% too narrow, by our tests."], "structure": {"cell": {"a": 8.275, "b": 7.417, "c": 15.613, "beta": 121.54}, "sites": [["Na", "4e", 0.0037, 0.1611, 0.0817], ["Na", "4e", 0.092, 0.0028, 0.761], ["Na", "4e", 0.2545, 0.5202, 0.0887], ["Na", "4e", 0.3158, 0.6437, 0.7426], ["Na", "4e", 0.41, 0.0383, 0.0883], ["Sn", "4e", 0.3374, 0.1468, 0.4105], ["P", "4e", 0.0604, 0.2334, 0.9175], ["P", "4e", 0.3368, 0.703, 0.9295], ["P", "4e", 0.3597, 0.2441, 0.2633]], "relaxed_in": "r²SCAN", "starting_structure": "a measured one from the Crystallography Open Database"}, "values": {"has_imaginary_modes": false, "highest_frequency_cm-1": 346, "optical_frequencies_at_gamma_cm-1": [54, 56, 60, 60, 70, 72, 78, 79, 80, 82, 85, 89, 95, 95, 97, 99, 100, 102, 103, 104, 107, 107, 109, 110, 112, 114, 116, 117, 118, 119, 122, 125, 126, 128, 128, 130, 132, 134, 135, 136, 136, 140, 142, 144, 150, 152, 153, 153, 153, 156, 157, 158, 158, 160, 162, 162, 166, 168, 169, 172, 176, 177, 178, 181, 182, 184, 188, 190, 191, 197, 200, 200, 203, 206, 207, 209, 210, 211, 214, 216, 217, 217, 218, 221, 224, 227, 228, 231, 232, 256, 259, 259, 266, 284, 296, 297, 297, 305, 307, 309, 312, 316, 318, 322, 324], "highest_longitudinal_frequency_at_gamma_cm-1": 346, "frequencies_at_zone_boundary_cm-1": {"q = (0, 0, 1/2)": [30, 30, 34, 34, 52, 52, 65, 65, 76, 76, 80, 80, 86, 86, 92, 92, 98, 98, 100, 100, 101, 101, 104, 104, 109, 109, 112, 112, 115, 115, 116, 116, 121, 121, 123, 123, 130, 130, 132, 132, 134, 134, 141, 141, 146, 146, 147, 147, 152, 152, 156, 156, 158, 158, 158, 158, 162, 162, 163, 163, 168, 168, 170, 170, 175, 175, 184, 184, 186, 186, 188, 188, 198, 198, 204, 204, 208, 208, 210, 210, 213, 213, 216, 216, 221, 221, 224, 224, 228, 228, 235, 235, 258, 258, 266, 266, 295, 295, 297, 297, 307, 307, 314, 314, 320, 320, 326, 326], "q = (1/2, 0, 1/2)": [45, 45, 54, 54, 62, 62, 67, 67, 72, 72, 74, 74, 80, 80, 87, 87, 90, 90, 101, 101, 104, 104, 107, 107, 111, 111, 114, 114, 116, 116, 119, 119, 121, 121, 126, 126, 129, 129, 132, 132, 139, 139, 142, 142, 142, 142, 147, 147, 150, 150, 151, 151, 157, 157, 159, 159, 161, 161, 162, 162, 168, 168, 170, 170, 178, 178, 179, 179, 181, 181, 190, 190, 195, 195, 199, 199, 206, 206, 211, 211, 214, 214, 216, 216, 220, 220, 224, 224, 228, 228, 238, 238, 255, 255, 260, 260, 292, 292, 298, 298, 307, 307, 312, 312, 324, 324, 337, 337], "q = (1/2, 0, 0)": [50, 52, 53, 56, 56, 58, 69, 70, 72, 73, 73, 77, 84, 85, 86, 87, 90, 92, 95, 96, 102, 106, 107, 108, 110, 110, 110, 112, 116, 116, 118, 120, 123, 123, 124, 125, 128, 132, 133, 134, 136, 139, 140, 145, 146, 147, 147, 147, 150, 151, 152, 153, 153, 156, 157, 158, 159, 160, 161, 163, 167, 169, 169, 171, 175, 179, 179, 181, 183, 184, 184, 188, 191, 196, 198, 202, 204, 209, 211, 213, 213, 214, 216, 218, 218, 221, 222, 225, 229, 232, 236, 236, 256, 258, 258, 260, 289, 295, 296, 299, 307, 308, 310, 318, 319, 330, 331, 337], "q = (0, 1/2, 1/2)": [50, 50, 52, 52, 62, 62, 66, 66, 72, 72, 84, 84, 85, 85, 87, 87, 92, 92, 97, 97, 100, 100, 102, 102, 105, 105, 108, 108, 109, 109, 114, 114, 122, 122, 124, 124, 127, 127, 128, 128, 133, 133, 137, 137, 141, 141, 143, 143, 147, 147, 148, 148, 152, 152, 152, 152, 162, 162, 164, 164, 174, 174, 175, 175, 183, 183, 185, 185, 188, 188, 188, 188, 201, 201, 205, 205, 209, 209, 213, 213, 215, 215, 218, 218, 221, 221, 226, 226, 233, 233, 234, 234, 254, 254, 278, 278, 292, 292, 299, 299, 308, 308, 310, 310, 319, 319, 319, 319], "q = (0, 1/2, 0)": [50, 50, 53, 53, 60, 60, 64, 64, 72, 72, 79, 79, 87, 87, 90, 90, 93, 93, 98, 98, 102, 102, 102, 102, 105, 105, 107, 107, 111, 111, 112, 112, 119, 119, 121, 121, 126, 126, 130, 130, 133, 133, 136, 136, 141, 141, 143, 143, 145, 145, 150, 150, 153, 153, 157, 157, 160, 160, 168, 168, 172, 172, 176, 176, 180, 180, 185, 185, 187, 187, 191, 191, 201, 201, 204, 204, 210, 210, 213, 213, 216, 216, 217, 217, 219, 219, 229, 229, 231, 231, 234, 234, 253, 253, 279, 279, 291, 291, 299, 299, 310, 310, 310, 310, 316, 316, 319, 319], "q = (1/2, 1/2, 1/2)": [58, 58, 62, 62, 62, 62, 72, 72, 75, 75, 83, 83, 84, 84, 88, 88, 88, 88, 95, 95, 97, 97, 99, 99, 104, 104, 106, 106, 114, 114, 114, 114, 121, 121, 124, 124, 131, 131, 133, 133, 135, 135, 136, 136, 144, 144, 144, 144, 148, 148, 149, 149, 155, 155, 156, 156, 161, 161, 164, 164, 168, 168, 174, 174, 180, 180, 182, 182, 184, 184, 188, 188, 201, 201, 204, 204, 209, 209, 210, 210, 216, 216, 216, 216, 222, 222, 224, 224, 228, 228, 236, 236, 253, 253, 269, 269, 291, 291, 299, 299, 308, 308, 317, 317, 317, 317, 328, 328], "q = (1/2, 1/2, 0)": [58, 58, 62, 62, 67, 67, 70, 70, 74, 74, 81, 81, 84, 84, 88, 88, 91, 91, 93, 93, 98, 98, 101, 101, 104, 104, 108, 108, 112, 112, 114, 114, 122, 122, 124, 124, 130, 130, 132, 132, 134, 134, 136, 136, 142, 142, 145, 145, 149, 149, 152, 152, 155, 155, 156, 156, 160, 160, 164, 164, 168, 168, 174, 174, 175, 175, 179, 179, 188, 188, 188, 188, 198, 198, 206, 206, 209, 209, 212, 212, 215, 215, 218, 218, 222, 222, 224, 224, 230, 230, 235, 235, 253, 253, 269, 269, 290, 290, 301, 301, 307, 307, 313, 313, 321, 321, 327, 327]}, "dispersion_cm-1": {"(ζ, 0, 0)": {"ζ = 0": [0, 0, 0, 54, 56, 60, 60, 70, 72, 78, 79, 80, 85, 85, 89, 95, 95, "…", 316, 318, 322, 324, 333], "ζ = 1/4*": [31, 33, 50, 51, 54, 60, 66, 67, 68, 75, 76, 76, 79, 86, 86, 93, "…", 315, 319, 327, 332, 332], "ζ = 1/2": [50, 52, 53, 55, 56, 58, 69, 70, 72, 73, 73, 77, 84, 85, 86, "…", 319, 319, 330, 331, 337]}, "(0, ζ, 0)": {"ζ = 0": [0, 0, 0, 54, 56, 60, 60, 70, 72, 78, 79, 82, 85, 87, 90, 95, 95, 97, "…", 312, 318, 320, 322, 324], "ζ = 1/4*": [28, 32, 44, 54, 55, 64, 65, 68, 70, 70, 81, 84, 85, 86, 89, "…", 313, 316, 319, 319, 322], "ζ = 1/2": [50, 50, 53, 53, 60, 60, 64, 64, 72, 72, 79, 79, 87, 87, 90, 90, 93, 93, 98, 98, 102, 102, 102, 102, 105, 105, 107, 107, 111, 111, "…", 299, 299, 310, 310, 310, 310, 316, 316, 319, 319]}, "(0, 0, ζ)": {"ζ = 0": [0, 0, 0, 54, 56, 60, 60, 70, 72, 78, 79, 80, 85, 86, 89, 95, 95, "…", 316, 318, 322, 324, 326], "ζ = 1/4*": [16, 16, 28, 45, 48, 59, 64, 71, 73, 77, 80, 80, 85, 88, 91, "…", 316, 319, 321, 325, 326], "ζ = 1/2": [30, 30, 34, 34, 52, 52, 65, 65, 76, 76, 80, 80, 86, 86, 92, 92, 98, 98, 100, 100, 101, 101, 104, 104, 109, 109, 112, 112, 115, 115, "…", 297, 297, 307, 307, 314, 314, 320, 320, 325, 325]}}, "density_of_states": {"bin_width_cm-1": 20, "percent_of_modes": [0, 1, 3, 7, 9, 11, 10, 12, 8, 7, 10, 7, 2, 2, 3, 5, 3, 0]}, "mean_frequency_cm-1": 167, "mean_frequency_by_element_cm-1": {"Na": 147, "Sn": 132, "P": 211}, "debye_temperature_of_the_mean_frequency_K": 320, "widest_gap_cm-1": 9, "branch_groups": [{"branches": 92, "range_cm-1": [0, 243], "kinetic_energy_percent": {"Na": 64, "P": 25, "Sn": 11}}, {"branches": 16, "range_cm-1": [252, 346], "kinetic_energy_percent": {"P": 82, "Sn": 12}}], "zero_point_energy_meV_per_atom": 31.0, "vibrational_free_energy_meV_per_atom": {"50 K": 31, "100 K": 27, "200 K": 8, "298 K": -22, "600 K": -157, "1000 K": -395}, "vibrational_entropy_J_per_K_mol_atoms": {"50 K": 3.4, "100 K": 11.4, "200 K": 24.7, "298 K": 33.8, "600 K": 50.6, "1000 K": 63.2}, "isochoric_heat_capacity_J_per_K_mol_atoms": {"50 K": 7.2, "100 K": 15.8, "200 K": 21.8, "298 K": 23.4, "600 K": 24.6, "1000 K": 24.8}, "isochoric_specific_heat_at_298_K_J_per_g_K": 0.646, "mean_on_site_force_constant_N_per_m": {"Na": 33, "Sn": 172, "P": 93}, "rms_displacement_along_one_axis_at_298_K_Å": {"Na": 0.156, "Sn": 0.1, "P": 0.114}, "rms_displacement_along_one_axis_at_0_K_Å": {"Na": 0.076, "Sn": 0.039, "P": 0.057}, "rms_displacement_by_axis_at_298_K_Å": {"Na": {"a": 0.148, "b": 0.158, "c": 0.159}, "Sn": {"a": 0.098, "b": 0.102, "c": 0.099}, "P": {"a": 0.111, "b": 0.116, "c": 0.113}}}, "ground_state": {"method": "r²SCAN", "program": "dft", "energy_above_hull_meV_per_atom": 0, "magnetic_order": "none"}, "notes_on_the_results": {"notes": ["The zone's boundary is listed only where a wave doubles the cell. The softest mode there has 37% of its kinetic energy on Sn, 35% on Na and 28% on P."]}, "run_times": {"this_property": ["r²SCAN single point, 247 runs: from 15 s (36 atoms, 32 k-points) to 2.6 min (72 atoms, 16 k-points) on 16 vCPUs, summing to 4.3 h.", "r²SCAN DFPT permittivity and Born charges with their ground state (36 atoms, 24 k-points, 75-point k-mesh for the density and further k-points of its own for the field's response): 5.7 min on 16 vCPUs (Intel Xeon).", "phonopy, phonon spectrum and thermal properties from given force constants (36 atoms): 11 s on 4 vCPUs (AMD EPYC).", "phonopy, phonon density of states from given force constants (36 atoms): 4 s on 4 vCPUs (AMD EPYC).", "phonopy, phonon dispersion from given force constants (36 atoms): 3 s on 4 vCPUs (AMD EPYC).", "Together these used 70 vCPU-hours."]}}